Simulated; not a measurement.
{"step": "N• + H₂ → N–H + H", "site": "a dangling bond on N, backed by two Si", "place": "0.1 Å into the amorphous Si₃N₄ from interface 1, Si(001) under Si₃N₄", "stack": "Si₃N₄ on Si(001)", "series": ["the step X• + H₂ → X–H + H (X is the site's own atom), at the dangling bonds in a stack of Si₃N₄ on Si(001)"], "model": "The clean cell has 253 atoms and is 11.5 × 11.5 Å in the plane. It repeats 19 Å of Si and 10 Å of amorphous Si₃N₄, with no vacuum. In the plane the Si has r²SCAN's lattice constant (a = 5.444 Å). The film is one small network of about 2.9 g/cm³, which stands in for the glass. 12% of its atoms are H, which its band edges and permittivity leave out. The channel's atoms with one, two and three bonds to N number 1, 6 and 2 at interface 1, and 2, 5 and 3 at interface 2. The cell has one twofold N atom and one fourfold N atom. The cell is one of 48 networks that were annealed by switching bonds under a model of springs, with 18 H atoms on chosen sorts of site. The learned potential PET-MAD relaxed the lowest, and r²SCAN chose among eight for a low energy, a clean gap, a small field in the channel and a usual density. The cell was aged until 47 anneals and pushes with PET-MAD proposed nothing that r²SCAN put 0.01 eV lower. r²SCAN then relaxed its atoms and its period. A real interface has many local structures, and this is only one.", "method": "Plane-wave PAW DFT in our DFT code, with waves that fade out about a cutoff of 510 eV and end at 561, the one k-point (¼, ¼, ¼) and 0.01 eV of Gaussian smearing. A model of springs sketched routes for this step, with its possible partners and the sides from which they meet. PET-MAD and another learned potential followed those, and proposed 3 routes. The meta-GGA r²SCAN took a single point at each one's top, and relaxed the ends of each, with all atoms free in a fixed lattice. It ran a climbing-image nudged elastic band of five inner images on 3 of them, and the one with about the lowest top is given, with a preference for the named bonds and for low ends. The values in the screened hybrid HSE06, the double range-separated hybrid HISS, the long-range corrected hybrid LC-ωPBE, r²SCAN+rVV10 and the GGA RPBE are single points on r²SCAN's structures. The periodic images of each stage's fitted dipole are removed by this study's own model of layered dielectrics. Every functional's start, top and end were solved with a search for lower electronic states. This is one step at one site of one model, and another mechanism can be lower. The energies have no vibrations, tunnelling or temperature.", "known_errors": "Against 10 measured activation energies of H₂'s reaction with dangling bonds and of the H's loss, with zero-point terms, HSE06 was 0.35 eV off on average (16% of their size). That missed our marks, but beat predicting no change between like cases. The others' mean misses were: HISS 0.36 eV (17%), r²SCAN 0.39 eV (18%). At the Si and Ge of a channel, its barriers counted from H₂ in the gas were on average 0.33 eV too low (21%), and its energies to free an H atom 0.48 eV too high (18%). Some of the measured barriers count from H₂ dissolved in the oxide, which could move that first error by 0.1 eV (6%) either way. Those are all in Si, SiGe, SiC or SiO₂, and no other material's, passivant's or step's energy was checked. In 162 cases drawn at random, a wider search from another seed found a top over 0.1 eV lower in r²SCAN for 11, by up to 1.05 eV (65% of its barrier). In 124 cases, VASP's r²SCAN barrier on the same structures differed by 0.01 eV on average (0.9%). A site alone was relaxed once from the clean stack's structure, with no search for lower forms. ", "notes": ["In r²SCAN the H that is given off ends bonded to Si161, and not as a free atom.", "The hybrids' values are single points on r²SCAN's path.", "In HSE06, HISS, r²SCAN, r²SCAN+rVV10 and RPBE throughout the step a carrier stays in the stack's own bands, or on atoms further from the site, so the reacting atoms have another charge than the cell's, and the energies have no correction.", "In LC-ωPBE the start has a hole in the stack's own bands, or on atoms further from the site. Its energy then may depend on this thin cell, so no barrier or reaction energy uses it.", "In LC-ωPBE the top has spin or a change of bonds elsewhere in the stack. Its energy then depends on this thin cell, so no barrier or reaction energy uses it.", "In LC-ωPBE the end has spin or a change of bonds elsewhere in the stack. Its energy then depends on this thin cell, so no barrier or reaction energy uses it."], "conventions": "The reaction energy is the end's less the start's. Each is this route's own local minimum, with the reactants or the products side by side, and their lowest form can lie well under it. Atoms keep their numbers in the clean stack, but for added ones and the site's own H, which follow those, and z runs across the layers. Each near atom is given in one periodic image, so a bond may cross the cell's edge. An IAO charge is an atom's charge in our DFT code's intrinsic atomic orbitals.", "bonds_in_r²SCAN": {"broken": ["Si161–N208", "H254–H255"], "formed": ["N127–H254", "Si161–H255"]}, "barrier_eV": {"HSE06": 0.61, "HISS": 0.74, "r²SCAN": 0.58, "r²SCAN+rVV10": 0.56, "RPBE": 0.52}, "reverse_barrier_eV": {"HSE06": 1.37, "HISS": 1.56, "r²SCAN": 1.34, "r²SCAN+rVV10": 1.33, "RPBE": 1.23}, "reaction_energy_eV": {"HSE06": -0.76, "HISS": -0.82, "r²SCAN": -0.76, "r²SCAN+rVV10": -0.77, "RPBE": -0.71}, "agreement_of_the_functionals": {"spread_of_the_barrier": "0.22 eV, or 36% of HSE06's barrier", "all_give_the_reaction_energy_one_sign": true}, "paths": {"r²SCAN": {"distance_along_it_angstrom": [0.0, 0.46, 0.89, 1.4, 1.95, 2.37, 2.86], "uncorrected_energy_eV": [0.0, 0.03, 0.17, 0.58, -0.41, -0.68, -0.76], "lengths_angstrom": {"N127–H254": [2.36, 2.11, 1.85, 1.4, 1.04, 1.02, 1.02], "Si161–N208": [1.78, 1.79, 1.79, 1.91, 2.15, 2.35, 2.72], "Si161–H255": [2.52, 2.52, 2.35, 1.99, 1.55, 1.51, 1.49], "H254–H255": [0.75, 0.75, 0.77, 0.99, 1.65, 2.01, 2.09]}}}, "hydrogen's_vibrations_in_r²SCAN": {"moving_atoms_with_all_others_held": ["H254", "H255"], "harmonic_modes_per_cm": {"start": [253, 365, 435, 621, 645, 4246], "top": ["1004i", 620, 877, 1224, 1357, 1431], "end": [308, 784, 941, 1116, 2111, 3365]}, "zero_point_energy_to_add_eV": {"barrier": {"H": -0.065, "D": -0.046}, "reverse_barrier": {"H": -0.193, "D": -0.137}, "reaction_energy": {"H": 0.128, "D": 0.09}}}, "rates": {"about": "Estimates as (kT/h) exp(−barrier/kT), with any zero-point term above, and with no entropy or tunnelling. They are for atoms that already lie as at that end, so the supply of a reactant isn't in them. A barrier under 0.15 eV has none, nor has a path with no top between its ends, or an end that is held or that lies over a dip. The isotope ratio is from the harmonic partition functions of the modes above. An error of 0.1 eV is a factor of 18 at 125 °C, and of 6 at 400 °C.", "forward at 125 °C": {"log10_per_second": {"HSE06": 6.0, "HISS": 4.4, "r²SCAN": 6.4, "r²SCAN+rVV10": 6.7, "RPBE": 7.2}, "spread_in_decades": 2.8, "rate_over_that_with_D_for_every_moving_H": 3.0}, "forward at 400 °C": {"log10_per_second": {"HSE06": 9.1, "HISS": 8.1, "r²SCAN": 9.3, "r²SCAN+rVV10": 9.4, "RPBE": 9.7}, "spread_in_decades": 1.6, "rate_over_that_with_D_for_every_moving_H": 2.4}, "reverse at 125 °C": {"log10_per_second": {"HSE06": -2.0, "HISS": -4.4, "r²SCAN": -1.6, "r²SCAN+rVV10": -1.5, "RPBE": -0.2}, "spread_in_decades": 4.2, "rate_over_that_with_D_for_every_moving_H": 5.9}, "reverse at 400 °C": {"log10_per_second": {"HSE06": 4.3, "HISS": 2.9, "r²SCAN": 4.6, "r²SCAN+rVV10": 4.6, "RPBE": 5.4}, "spread_in_decades": 2.5, "rate_over_that_with_D_for_every_moving_H": 3.0}}, "electrons_in_HSE06": {"gap of Si, eV": 1.13, "start": {"iao_charges": {"H254": 0.06, "H255": -0.05, "N127": -1.15}, "hirshfeld_spins": {"Si107": 0.04, "Si102": 0.03, "Si111": 0.03, "N151": 0.03}}, "top": {"iao_charges": {"H254": 0.2, "H255": -0.26, "N127": -1.06}, "hirshfeld_spins": {"Si108": 0.03, "Si88": 0.02, "Si103": 0.02, "Si90": 0.02}}, "end": {"iao_charges": {"H254": 0.31, "H255": -0.2, "N127": -1.01}, "hirshfeld_spins": {"Si108": 0.02, "Si90": 0.02, "Si103": 0.02, "Si16": 0.02}}}, "ends_in_r²SCAN": {"start": [{"atom": "H254", "bonds_angstrom": {"H255": 0.75}}, {"atom": "H255", "bonds_angstrom": {"H254": 0.75}}, {"atom": "N127", "bonds_angstrom": {"Si183": 1.638, "Si111": 1.65}, "bond_angles_degrees": [127.7]}], "end": [{"atom": "H254", "bonds_angstrom": {"N127": 1.016}}, {"atom": "H255", "bonds_angstrom": {"Si161": 1.492}}, {"atom": "N127", "bonds_angstrom": {"H254": 1.016, "Si183": 1.708, "Si111": 1.73}, "bond_angles_degrees": [112.9, 113.6, 129.4]}]}, "near_atoms_in_r²SCAN_angstrom": {"start": {"H255": [0.61, 0.14, -0.36], "H254": [-0.12, 0.24, -0.21], "Si161": [0.34, -2.09, 0.78], "N222": [-1.24, -1.88, 0.07], "N127": [-2.21, 1.32, -0.01], "N234": [0.52, -1.13, 2.2], "N212": [1.93, -2.19, 0.0], "N209": [1.44, 1.6, 2.1], "H144": [-1.4, -0.34, 2.68], "Si107": [-0.12, 1.74, -2.72], "Si116": [1.87, 2.19, -1.6], "Si111": [-1.97, 2.34, -1.28], "Si118": [1.95, 2.55, 0.72], "Si163": [-2.51, -1.85, 1.3], "Si183": [-3.63, 0.71, 0.53], "H150": [-1.71, 2.53, 2.07], "N208": [-0.04, -3.55, 1.73], "H122": [3.68, 1.03, 0.04], "H152": [-1.09, 3.98, 0.07], "N245": [-3.86, -1.05, 0.55], "N151": [-1.75, 4.0, -0.72], "N231": [-3.74, 0.99, 2.33], "N201": [-5.13, 1.24, -0.33]}, "top, those over 0.1 Å from the start": {"H255": [0.0, 0.0, 0.0], "H254": [-0.88, 0.45, 0.01], "Si161": [0.27, -1.83, 0.72], "N222": [-1.36, -1.92, 0.04], "N127": [-2.09, 1.14, -0.08], "H144": [-1.36, -0.45, 2.69], "H150": [-1.73, 2.48, 2.16], "N208": [-0.07, -3.45, 1.67]}, "end, those over 0.1 Å from the start": {"H255": [0.52, -0.09, -0.25], "H254": [-1.45, 0.57, -0.01], "Si161": [0.44, -1.39, 0.48], "N127": [-2.22, 1.22, -0.13], "H144": [-1.31, -0.44, 2.78], "Si111": [-1.97, 2.36, -1.41], "H150": [-1.77, 2.43, 2.23], "N208": [-0.05, -3.73, 1.79]}}, "other_routes_in_r²SCAN": ["Its top lies 0.00 eV over the given one's.", "Its top lies 0.24 eV over the given one's."], "run_times": ["r²SCAN relaxation in our DFT code (253 atoms): 48 s on 16 vCPUs (AMD EPYC).", "r²SCAN single point with a search for lower states in our DFT code, 5 runs (252 to 254 atoms): 81 to 278 s each on 16 vCPUs (AMD EPYC, Intel Xeon).", "sketches of the reaction's routes from a model of springs: 5 s on 2 vCPUs (AMD EPYC).", "searches for saddles and their ends with a learned potential, and not DFT (254 atoms): 36 s on one shared H100.", "r²SCAN single point in our DFT code, 3 runs (254 atoms): 58 to 69 s each on 16 vCPUs (AMD EPYC, Intel Xeon).", "r²SCAN relaxation of a reaction's end in our DFT code, 7 runs (252 to 254 atoms): 118 to 558 s each on 16 vCPUs (AMD EPYC, Intel Xeon).", "search of the reaction's routes with the learned potential PET-MAD (254 atoms): 814 s on 16 vCPUs (AMD EPYC).", "r²SCAN elastic band in our DFT code, 3 runs (254 atoms): 1,187 to 4,146 s each on 16 vCPUs (AMD EPYC, Intel Xeon).", "HSE06 single point with a search for lower states in our DFT code, 5 runs (252 to 254 atoms): 26 to 30 s each on one H200.", "HISS single point with a search for lower states in our DFT code, 5 runs (252 to 254 atoms): 40 to 71 s each on one H200.", "RPBE single point with a search for lower states in our DFT code, 5 runs (252 to 254 atoms): 102 to 227 s each on 16 vCPUs (AMD EPYC, Intel Xeon).", "r²SCAN+rVV10 single point with a search for lower states in our DFT code, 5 runs (252 to 254 atoms): 123 to 199 s each on 16 vCPUs (AMD EPYC, Intel Xeon).", "LC-ωPBE single point with a search for lower states in our DFT code, 5 runs (252 to 254 atoms): 60 to 230 s each on one H200.", "r²SCAN displacements of hydrogen in our DFT code, 3 runs (254 atoms): 394 to 419 s each on 16 vCPUs (AMD EPYC)."]}